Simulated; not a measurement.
{"formula": "TlCuHgBr4", "space_group": "P2_1/m", "property": "orbital make-up of the electronic states", "method": {"name": "r²SCAN+rVV10, with Löwdin's projections of the states", "program": "our DFT code", "known_error": "In our tests on 61 crystals, our DFT code and VASP agreed within 0.05 eV on a centre and 1 point on a share nine times in ten, but another choice of orbitals often changes a share by 10 to 60% of itself, and typically moves a centre by 0.1 eV, or by 0.3 for an early metal's d and 0.7 for a metal's p."}, "notes": ["Our DFT code projects the states on free atoms' orbitals, made orthogonal by Löwdin's method, and our own script averages over energy, so counts and shares are approximate.", "A shell's centre is the mean energy of the middle 80% of its filled states, over all its element's atoms, and its marks are the means around their 10% and 90% points. Its count includes its share of the bonds, so a formally empty shell has one too.", "Energies are from the valence-band top, and states are counted down to −12 eV, or −17 for Tl 6s, Tl 6p, Hg 5d and Br 4p. A shell may have gaps between its marks, so its centre is a mean and needn't be a level. Weight in a distant band can pull a mark far out, and the centre too.", "The shares of the highest filled and the lowest empty state are means over any states that are degenerate with them. Those within 0.3 eV can differ, since a flatter band nearby can outweigh that state.", "These states are calculated without spin–orbit coupling, which would split Br 4p, Hg 5d and Tl 6p.", "The remaining notes are on the crystal's structure and ground state.", "r²SCAN binds monovalent Cu in halides too weakly against divalent Cu and the metal, by 0.3 to 0.5 eV for each Cu atom in our tests against measurement. So it makes the real CuCl, CuBr and CuI unstable, and halides with less Cu too stable.", "r²SCAN+rVV10 puts Cu's and Ag's filled d levels too high, so such a compound's gap is typically 1 to 2 eV too narrow, and can close."], "caution": "Some of these results are doubtful; see the notes after them.", "values": {"filled_shells": {"Tl 6s": {"electrons_per_atom": 2.0, "centre_eV": -4.03, "lower_mark_eV": -5.2, "upper_mark_eV": -1.4}, "Tl 6p": {"electrons_per_atom": 0.8, "centre_eV": null, "lower_mark_eV": null, "upper_mark_eV": -0.8}, "Cu 3d": {"electrons_per_atom": 9.7, "centre_eV": -1.28, "lower_mark_eV": -2.9, "upper_mark_eV": -0.2}, "Hg 5d": {"electrons_per_atom": 10.0, "centre_eV": -6.36, "lower_mark_eV": -6.9, "upper_mark_eV": -5.2}, "Br 4p": {"electrons_per_atom": 5.5, "centre_eV": -2.3, "lower_mark_eV": -4.6, "upper_mark_eV": -0.5}}, "shares_within_0.3_eV_of_the_valence_band_top_percent": {"Cu 3d": 48, "Br 4p": 47, "Tl 6s": 1, "Tl 6p": 1, "Hg 5d": 1, "the rest": 3}, "shares_within_0.3_eV_of_the_conduction_band_bottom_percent": {"Br 4p": 35, "Cu 3d": 11, "Tl 6p": 6, "Tl 6s": 1, "Hg 5d": 1, "the rest": 47}, "shares_of_the_highest_filled_state_percent": {"Br 4p": 53, "Cu 3d": 46, "the rest": 1}, "shares_of_the_lowest_empty_state_percent": {"Br 4p": 33, "Cu 3d": 14, "Tl 6p": 8, "Hg 5d": 1, "the rest": 45}}, "structure": {"cell": {"a": 5.963, "b": 7.661, "c": 9.125, "beta": 109.12}, "sites": [["Tl", "2e", 0.2616, 0.25, 0.0634], ["Cu", "2e", 0.8819, 0.25, 0.6921], ["Hg", "2e", 0.2132, 0.25, 0.5713], ["Br", "2e", 0.5376, 0.25, 0.4466], ["Br", "2e", 0.6592, 0.25, 0.8761], ["Br", "4f", 0.0757, -0.0274, 0.7337]], "relaxed_in": "r²SCAN+rVV10", "starting_structure": "a calculated one from the Alexandria database"}, "ground_state": {"method": "r²SCAN+rVV10", "program": "our DFT code", "energy_above_hull_meV_per_atom": 37, "magnetic_order": "none"}, "notes_on_the_results": {"notes": ["Part of Tl 6p lies far down, among the s bands, which pull its lower mark down to −14.7 eV, and can pull its centre too, which comes out at −4.72 eV, so neither is given as a value.", "The rest of the states lies in shells that aren't named, such as most elements' outer s, or in no orbital, as between the atoms. At the conduction-band bottom it is so large that the named shells are a poor description. Most metals' empty p shells aren't projected on, so their neighbours' counts and shares take in part of that weight.", "The remaining notes are on the crystal's structure and ground state.", "The crystal's relaxation moved far from the starting structure."]}, "run_times": {"this_property": ["Our DFT code, r²SCAN+rVV10 single point with density of states (14 atoms, 60 k-points, 560-point k-mesh for the density of states): 66 s on 16 vCPUs (Intel Xeon)."]}}